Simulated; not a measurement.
{"formula": "CuZn2AlTe4", "space_group": "I-42m", "property": "point defect", "of": {"defect": "interstitial H"}, "method": {"name": "HSE06 supercell at one k-point, with the atoms held where r²SCAN+rVV10 left them after a search in PBEsol, and corrected for its size", "program": "VASP 6.6.1, with our DFT code for the band gap and the permittivities, and pydefect 0.10.1 for the correction", "known_error": "Hydrogen's levels were 0.09 eV from measured ones on average in eight semiconductors."}, "notes": ["Charges from +1 to −3 were calculated, in a supercell of 48 atoms whose images lie 11.3 Å apart. There, at one mean-value k-point, away from Γ, VASP relaxed 17 defect structures with PBEsol, and then, with r²SCAN+rVV10, the best at each charge that the defect held. A relaxation stops, often at its first step in the second functional, once it is predicted to gain under 4 meV more in the first or 8 meV in the second, and that gain is counted. One that runs out of steps may have up to 50 meV left. The size correction (after Kumagai and Oba) uses a static permittivity of 10.2 to 10.3 by axis.", "Only its likeliest places were calculated, so a lower one may have been missed. Only the nearest neighbours are listed, so longer bonds may be left out.", "The remaining notes are on the crystal's structure and ground state.", "r²SCAN+rVV10 puts Cu's and Ag's filled d levels too high, so such a compound's gap is typically 0.6 to 1.1 eV too narrow, and can close.", "With spin–orbit coupling a gap in r²SCAN+rVV10 is usually too narrow, so it needn't be nearer the real one than the gap without."], "structure": {"cell": {"a": 6.049, "c": 12.053}, "sites": [["Cu", "2a", 0, 0, 0], ["Zn", "4d", 0, 0.5, 0.25], ["Al", "2b", 0, 0, 0.5], ["Te", "8i", 0.2457, 0.2457, 0.1226]], "relaxed_in": "r²SCAN+rVV10", "starting_structure": "a calculated one from the Alexandria database"}, "values": {"host_band_gap_eV": 2.26, "stable_charges": [1, -1], "transition_levels": [{"charges": "+1/-1", "above_valence_band_eV": 0.83, "below_conduction_band_eV": 1.43}]}, "ground_state": {"method": "r²SCAN+rVV10", "program": "our DFT code", "energy_above_hull_meV_per_atom": 0, "magnetic_order": "none"}, "notes_on_the_results": {"notes": ["VASP then ran HSE06 on four of the defect's structures and on the perfect cell, with the atoms held. Those are the states that were stable in r²SCAN or might become so, and the hybrid hasn't tested any other charge. The valence-band top is the perfect cell's highest level, moved by r²SCAN's step from its k-point to the true top, and the gap of 2.3 eV is HSE06's by our DFT code. These values leave out spin–orbit coupling, which narrows the ground state's gap by 0.18 eV.", "As the Fermi level rises through the gap, the defect's charge goes from +1 to −1. (+1/−1) lies 0.83 eV above the valence-band top and 1.43 eV below the conduction-band bottom. It takes more than one electron at once (negative U), and there the charge 0 lies 0.33 eV higher.", "Counting from the valence-band top, the study from r²SCAN+rVV10's energies, in the same gap, has (+1/−1) at 0.78 eV.", "At a charge of +1, it has 1 Cu at 1.70 Å and 1 Te at 1.76 Å. At a charge of −1, it has 1 Cu at 1.65 Å and 1 Al at 1.66 Å, and one Cu atom has moved 1.1 Å towards it."]}, "run_times": {"this_property": ["Our DFT code, r²SCAN single point, 2 runs (8 atoms): 7 s (75 k-points) and 10 s (200 k-points) on 4 vCPUs (AMD EPYC).", "Our DFT code, r²SCAN single point with band energies, 3 runs (8 atoms, 75 k-points): from 7 s (bands at 13 k-points) to 11 s (bands at 49 k-points) on 4 vCPUs (AMD EPYC), summing to 27 s.", "Our DFT code, HSE06 single point with band energies (8 atoms, 75 k-points, bands at 4 k-points): 73 s on 16 vCPUs (AMD EPYC).", "Our DFT code, r²SCAN DFPT Γ-point phonons, permittivity and Born charges with their ground state (8 atoms, 75 k-points, 7×7×7 k-mesh for the density and further k-points of its own for the field's response): 34 s on 16 vCPUs (AMD EPYC).", "pydefect, finite-size charge corrections, 26 runs: 2 to 3 s each on 4 vCPUs (AMD EPYC), summing to 59 s.", "Its runs, timed or not, include those on the perfect crystal, and the semilocal search for the defect's structures."]}}